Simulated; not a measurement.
{"formula": "BaPd2As2", "space_group": "I4/mmm", "property": "relaxed structure and ground state", "method": {"name": "vdW-DF-cx", "program": "VASP 6.6.1", "in_general": "The crystal is relaxed with density functional theory in VASP, a plane-wave PAW code, using vdW-DF-cx, a nonlocal van der Waals functional, with spin. DFT starts from a learned potential's guess (PET-MAD or PET-OMat) where that lies near the starting structure, and from the starting structure too where the guess goes far. A few collinear magnetic orders are tried wherever a moment survives, and the relaxation keeps the starting symmetry unless such an order lowers it. All this is at 0 K, for perfectly ordered crystals, without zero-point energy, spin–orbit coupling or a Hubbard U. VASP gives the energies, forces and stresses, and our own optimiser moves the atoms and the cell, with the stress corrected for the finite cutoff."}, "values": {"volume_Å3_per_atom": 20.66, "density_g_per_cm3": 8.04, "formation_energy_eV_per_atom": -0.787, "band_gap_eV": 0.0, "magnetic_order": "none"}, "structure": {"cell": {"a": 4.469, "c": 10.343}, "sites": [["Ba", "2a", 0, 0, 0], ["Pd", "4d", 0, 0.5, 0.25], ["As", "4e", 0, 0, 0.3709]], "relaxed_in": "vdW-DF-cx", "starting_structure": "a calculated one from the Materials Project", "before_relaxation": {"space_group": "I4/mmm", "cell": {"a": 4.531, "c": 10.696}, "sites": [["Ba", "2a", 0, 0, 0], ["Pd", "4d", 0, 0.5, 0.25], ["As", "4e", 0, 0, 0.3681]]}}, "notes_on_the_results": {"notes": ["Relaxed BaPd₂As₂: space group I4/mmm, 5 atoms in the primitive cell, 20.66 Å³ per atom, 8.04 g/cm³", "Neighbours: Ba has 8 Pd at 3.42 Å and 8 As at 3.43 Å [2 more As at 3.84 Å]. Pd has 4 As at 2.56 Å, 4 Pd at 3.16 Å and 4 Ba at 3.42 Å [PdAs₄ tetrahedron, angles 104 to 122°]. As has 4 Pd at 2.56 Å, 1 As at 2.67 Å and 4 Ba at 3.43 Å.", "Formation energy: −0.787 eV per atom, from bcc Ba (space group Im-3m), fcc Pd (space group Fm-3m) and grey As (space group R-3m).", "Magnetism: no moments. No lower state came from starting with parallel spins.", "Band gap (vdW-DF-cx): none, so it is a metal. The density of states at the Fermi level, averaged over about 0.1 eV, is 0.43 per eV per atom."]}, "run_times": {"this_calculation": ["The learned potential PET-MAD, first guess at the structure, which DFT may not use (5 atoms): 16 s on 4 vCPUs (Intel Xeon).", "VASP, vdW-DF-cx single point, 4 runs (5 atoms): from 29 s (243 k-points, light settings) to 59 s (243 k-points, spin-polarised, light settings) on 16 vCPUs, summing to 2.9 min.", "The learned potential PET-OMat, finite-difference Hessian to precondition DFT's relaxation, 2 runs (5 atoms): 8 to 11 s each on 4 vCPUs (Intel Xeon).", "VASP, vdW-DF-cx relaxation, 2 runs (5 atoms): 2.4 min (200 k-points, 4 steps) and 2.5 min (512 k-points, 3 steps) on 16 vCPUs.", "VASP, vdW-DF-cx single point with band energies (5 atoms, 512 k-points, bands at 128 k-points): 87 s on 16 vCPUs (AMD EPYC).", "Together these used 2.5 vCPU-hours."]}}